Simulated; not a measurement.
{"formula": "Be2Am2SiO7", "space_group": "P-42_1m", "property": "relaxed structure and formation energy", "method": {"name": "r²SCAN", "program": "dft", "known_error": "On compounds of Pa to Cm in our tests, with or without rVV10, it missed over 50 measured formation enthalpies by 0.07 to 0.08 eV per atom and 147 volumes by 2.2% on average."}, "notes": ["DFT took every step of the relaxation. No distortion of lower symmetry was looked for, except any that an order of spins or orbitals brings, so the crystal may be unstable against one.", "The values with spin–orbit coupling rest on a further run, with no atom moved and the spins started along c. All the others leave it out. With Pa to Cm we haven't tested the coupling's effect on the formation energy against measurement, and it can differ much between functionals and between programs.", "The hull is built from a list of measured and predicted phases of these elements, in the same method. Most of those were relaxed by a learned potential and then loosely by DFT, which in a few left the potential's cell as it was.", "In our tests the cohesive energies of Th to Cm missed by up to 1 eV per atom.", "The density takes Am's mass number as 243.", "A label such as O1 counts that element's sites, in the structure's order.", "Our list of phases has no other structure of this formula, so none was compared.", "Nearly all the compounds of Am from which the hull is built are copies of like elements' compounds, so a missing competing phase is likelier than usual.", "A partly filled 5f shell has several states in r²SCAN, and a calculation can end in one that is up to 0.1 eV per atom above the lowest, with another gap and another ranking of the magnetic orders. In our tests against measurement, r²SCAN bound trivalent americium too weakly, by about 0.8 eV for each Am atom, and tetravalent by 0.4. So it can make americium divalent where it really isn't.", "The moments on americium are the spins alone, without the orbital moment. In trivalent americium, the usual kind, the orbital moment cancels the spin, so americium may really have no moment.", "Americium has no stable isotope, so this crystal is radioactive.", "Its gap is called direct or indirect in the zone of the magnetic cell, which is twice as large as the crystal's primitive cell and folds its bands. r²SCAN puts the filled 5f levels of americium too high and the empty ones too low, so the real gap may be much wider than r²SCAN's, as it was by 1.5 to 2 eV in our tests of three dioxides.", "Its band edges weren't searched for again with spin–orbit coupling, so its gap with that may be too wide. Its two gaps alone don't show whether spin–orbit coupling has inverted the bands.", "With spin–orbit coupling a gap in r²SCAN is usually too narrow, unless the bands are inverted, so it needn't be nearer the real one than the gap without.", "r²SCAN can choose the wrong magnetic order, or give one to a crystal that really has none."], "values": {"formation_energy_eV_per_atom": -3.144, "energy_above_hull_meV_per_atom": 4, "cohesive_energy_eV_per_atom": 6.2, "band_gap_eV": 0.65, "gap_is_direct": false, "least_direct_gap_eV": 0.69, "density_g_per_cm3": 7.91, "volume_Å3_per_atom": 11.27, "magnetic_order": "antiferromagnetic", "kind_of_order_is_decided_in_this_method": true, "net_moment_μB_per_formula_unit": 0.0, "formation_energy_with_spin_orbit_eV_per_atom": -3.167, "band_gap_with_spin_orbit_eV": 0.41, "dimensions_of_bonding": 3, "is_polar": false, "nearest_neighbours_Å": {"Be–O": 1.56, "Si–O": 1.64, "Am–O": 2.33}, "neighbours": {"Be": "4 O (1 at 1.56, 1 at 1.59 and 2 at 1.72 Å) [BeO₄ tetrahedron, angles 103 to 116°]", "Am": "8 O at 2.33 to 2.70 Å", "Si": "4 O at 1.64 Å [SiO₄ tetrahedron]", "O1": "2 Be at 1.56 Å (132° apart) and 2 Am at 2.37 Å", "O2": "1 Be at 1.59 Å and 3 Am (1 at 2.33 and 2 at 2.47 Å)", "O3": "1 Si at 1.64 Å, 1 Be at 1.72 Å and 2 Am at 2.45 and 2.70 Å"}, "shortest_distances_of_other_pairs_Å": {"Be–Be": 2.86, "Be–Si": 2.9, "Be–Am": 3.1, "Am–Am": 3.38, "Am–Si": 3.7}, "lowest_mixture_of_other_formulas": [{"formula": "Am2SiO5", "space_group": "P2_1/c", "share_of_atoms": 0.667, "formation_energy_eV_per_atom": -3.233, "structure_is_by_analogy": true}, {"formula": "BeO", "space_group": "P6_3mc", "share_of_atoms": 0.333, "formation_energy_eV_per_atom": -2.978, "structure_is_from": "the Materials Project"}], "energy_above_that_mixture_meV_per_atom": 4}, "structure": {"cell": {"a": 7.437, "c": 4.89}, "sites": [["Be", "4e", 0.1359, 0.6359, 0.0362], ["Am", "4e", 0.3393, 0.8393, 0.495], ["Si", "2a", 0, 0, 0], ["O", "2c", 0, 0.5, 0.1665], ["O", "4e", 0.142, 0.642, 0.7118], ["O", "8f", 0.0792, 0.8365, 0.1886]], "relaxed_in": "r²SCAN", "before_relaxation": {"source": "a guess, made by putting other elements into another crystal's structure, with its cell estimated from like compounds, by learned potentials and a fit to DFT's volumes", "space_group": "P-42_1m", "cell": {"a": 7.408, "c": 4.843}, "sites": [["Be", "4e", 0.1361, 0.6361, 0.0387], ["Am", "4e", 0.3403, 0.8403, 0.4938], ["Si", "2a", 0, 0, 0], ["O", "2c", 0, 0.5, 0.1753], ["O", "4e", 0.1411, 0.6411, 0.7107], ["O", "8f", 0.079, 0.8364, 0.1947]]}}, "notes_on_the_results": {"notes": ["Through its 4 O, Be shares edges with 3 Am, and corners with 1 Be (Be–O–Be 132°), 3 Am and 2 Si. Through its 8 O, Am shares a face with 1 Am, edges with 3 Be and 4 Am, and corners with 3 Be and 4 Si. Through its 4 O, Si shares corners with 4 Be and 8 Am.", "The formation energy is relative to hcp Be, distorted double hcp Am (antiferromagnetic in r²SCAN, unlike the real metal), diamond Si and O₂ molecules.", "The relaxed crystal is itself among the listed phases, one built by analogy with a form of Nd₂Be₂SiO₇."]}, "run_times": {"relaxation_and_ground_state": ["r²SCAN single point, 6 runs (24 atoms, spin-polarised): from 84 s (45 k-points) to 3.1 min (72 k-points, light settings) on 4 vCPUs (Intel Xeon), summing to 14 min.", "r²SCAN single point, 15 runs (spin-polarised): from 35 s (24 atoms, 48 k-points, light settings) to 5.7 min (48 atoms, 3×3×3 k-mesh, light settings) on 16 vCPUs (Intel Xeon), summing to 31 min.", "r²SCAN relaxation, 4 runs (spin-polarised): from 2.0 min (24 atoms, 72 k-points, 7 steps) to 22 min (24 atoms, 72 k-points, 10 steps) on 16 vCPUs, summing to 48 min.", "r²SCAN relaxation, with its SCF unconverged (24 atoms, 72 k-points, spin-polarised): 3.9 min on 16 vCPUs (Intel Xeon).", "r²SCAN single point with band energies, 3 runs (48 atoms, spin-polarised): from 2.5 min (3×3×3 k-mesh, bands at 9 k-points) to 9.2 min (72 k-points, bands at 39 k-points) on 16 vCPUs, summing to 15 min.", "r²SCAN+SOC single point with band energies (48 atoms, 3×3×3 k-mesh, bands at 9 k-points): 16 min on 16 vCPUs (Intel Xeon).", "Together these used 31 vCPU-hours."]}}